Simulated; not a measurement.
{"formula": "Li3BS3", "space_group": "Pnma", "property": "Seebeck coefficient against doping and temperature", "of": {"carriers": "electrons"}, "method": {"name": "Boltzmann equation at a constant relaxation time, on r²SCAN's bands with spin–orbit coupling", "program": "Our DFT code and BoltzTraP2 26.3.1", "known_error": "In our only tests with gaps over 1 eV in r²SCAN, on three oxides and TiCoSb, whose gaps reach 2.2 eV, it fell short of all 14 measured coefficients, typically by a third. Our checks add no k-points between the lines that a note describes, so a value can occasionally be off by several times what they show, above all where many bands cross near an edge, as in a supercell."}, "notes": ["Each mass is that of one parabolic band with as many electrons and the same conductivity or Seebeck coefficient.", "The values without an axis are for grains of all orientations side by side.", "While one sign of carrier conducts, the coefficient depends on how the relaxation time changes with energy, and not on its length. The second set of values has scattering in proportion to the density of states, which in doped crystals missed measurements by more, nearly always falling short, and sometimes had the wrong sign.", "The highest power factor is sought among the dopings of 10¹⁷ to 10²¹ per cm³ that give the coefficient the carriers' own sign, and leave the Fermi level within 0.5 eV of the gap.", "Doping only moves the Fermi level in the static crystal's bands, which is crude at 10²¹ per cm³. Phonon drag and polarons are left out, and whether the crystal can be so doped or so heated isn't calculated.", "The remaining notes are on the crystal's structure and ground state.", "The gap in r²SCAN is typically 20 to 30% too narrow, by our tests."], "caution": "The crystal's structure or ground state is in some doubt; see the notes after the results.", "values": {"net_doping_per_cm3": [1e+18, 1e+19, 1e+20, 1e+21], "seebeck_coefficient_microvolt_per_K": {"300 K": [-623, -425, -234, -83], "600 K": [-711, -512, -316, -131], "900 K": [-749, -551, -353, -158]}, "seebeck_coefficient_with_scattering_by_density_of_states_microvolt_per_K": {"300 K": [-562, -365, -175, -39], "600 K": [-654, -456, -260, -87], "900 K": [-703, -505, -308, -120]}, "seebeck_coefficient_by_axis_microvolt_per_K": {"a": {"300 K": [-599, -402, -208, -35], "600 K": [-666, -468, -270, -75], "900 K": [-702, -503, -305, -106]}, "b": {"300 K": [-631, -433, -243, -92], "600 K": [-721, -523, -326, -140], "900 K": [-758, -560, -362, -165]}, "c": {"300 K": [-624, -426, -236, -85], "600 K": [-714, -516, -319, -134], "900 K": [-752, -553, -355, -160]}}, "conductivity_over_relaxation_time_1e18_per_ohm_m_s": {"300 K": [0.016, 0.16, 1.6, 13], "600 K": [0.013, 0.13, 1.3, 11], "900 K": [0.01, 0.1, 1.0, 8.7]}, "conductivity_over_relaxation_time_by_axis_1e18_per_ohm_m_s": {"a": {"300 K": [0.01, 0.099, 0.93, 5.2], "600 K": [0.006, 0.059, 0.57, 3.6], "900 K": [0.0038, 0.038, 0.36, 2.6]}, "b": {"300 K": [0.026, 0.26, 2.5, 23], "600 K": [0.022, 0.22, 2.2, 20], "900 K": [0.018, 0.18, 1.8, 16]}, "c": {"300 K": [0.013, 0.13, 1.2, 10], "600 K": [0.01, 0.1, 0.99, 8.6], "900 K": [0.0081, 0.081, 0.8, 7.1]}}, "fermi_level_above_the_conduction_band_bottom_eV": {"300 K": [-0.12, -0.06, 0.0, 0.11], "600 K": [-0.31, -0.19, -0.07, 0.08], "900 K": [-0.52, -0.34, -0.16, 0.05]}, "conductivity_mass_in_electron_masses": {"300 K": [1.7, 1.8, 1.8, 2.2], "600 K": [2.2, 2.2, 2.3, 2.7], "900 K": [2.8, 2.8, 2.8, 3.2]}, "seebeck_mass_in_electron_masses": {"300 K": [2.7, 2.7, 2.8, 2.9], "600 K": [2.7, 2.7, 2.7, 2.5], "900 K": [2.4, 2.4, 2.4, 2.2]}, "highest_power_factor_over_relaxation_time_1e10_W_per_m_K2_s": {"300 K": 11, "600 K": 20, "900 K": 22}, "doping_at_that_power_factor_per_cm3": {"300 K": 4e+20, "600 K": 6e+20, "900 K": 7e+20}, "seebeck_coefficient_at_that_power_factor_microvolt_per_K": {"300 K": -142, "600 K": -175, "900 K": -187}, "gap_of_these_bands_eV": 3.47}, "structure": {"cell": {"a": 8.117, "b": 10.099, "c": 6.164}, "sites": [["Li", "4c", 0.0045, 0.25, 0.0479], ["Li", "8d", 0.17, 0.5095, 0.6039], ["B", "4c", 0.3809, 0.25, 0.8824], ["S", "4c", 0.2976, 0.25, 0.1584], ["S", "8d", 0.078, 0.5939, 0.2417]], "relaxed_in": "r²SCAN", "starting_structure": "a measured one from the Crystallography Open Database"}, "ground_state": {"method": "r²SCAN", "program": "our DFT code", "energy_above_hull_meV_per_atom": 0, "magnetic_order": "none"}, "notes_on_the_results": {"notes": ["The bands have a gap of 3.47 eV, against a gap of 3.47 eV without spin–orbit coupling.", "Within 0.3 eV of their bottom, the conduction bands have minima at the zone-boundary point k = (0, 0, 0.5) (one valley, shared by 2 bands). Here k is in the reciprocal axes of the conventional cell. Valleys with a barrier of under 15 meV between them count as one. Where two bands cross, the interpolation can make the crossing look like a valley.", "The sums count the calculated bands' states within 1.2 eV of the band edges, with BoltzTraP2's limit on the Fermi function's argument (fd._FD_XMAX) set to 60. For the second set, our script finds the mean squared velocity at each energy in bins of 0.005 meV, on up to eight randomly shifted k-meshes.", "BoltzTraP2 interpolated the bands from 567 k-points that symmetry leaves distinct, and misses further points near the edges by about 2 meV. The crystal's lattice planes lie up to 10.1 Å apart, so each k-point near a band edge was put on a line of 16 across the zone, at right angles to those planes. As a check, the sums were repeated with lines of half as many, and with a Fourier series that is smoother from one line to the next, each time with other random shifts. That changes the given tables of Seebeck coefficients and conductivities by 1% or less, with a coefficient's size taken as at least 86 μV/K and at most 500.", "The remaining notes are on the crystal's structure and ground state.", "Only estimates put some other structures of this formula higher, so one may still be lower. They rest partly on a stored DFT result in ABINIT's r²SCAN, shifted by a fit to the scale of our DFT code's r²SCAN, and partly on a structure that a learned potential relaxed, and DFT didn't."]}, "run_times": {"this_property": ["Our DFT code, r²SCAN+SOC single point with band energies, 3 runs (28 atoms, 24 k-points): from 22 s (bands at 24 k-points) to 59 s (bands at 94 k-points) on 16 vCPUs (AMD EPYC), summing to 1.8 min.", "Our DFT code, r²SCAN+SOC single point with band energies, 2 runs (28 atoms, 24 k-points, bands at 221 k-points): 5.1 min each on 16 vCPUs (Intel Xeon).", "BoltzTraP2, band interpolation and Boltzmann transport, 3 runs (28 atoms, 20 bands): from 17 s to 27 s (both of those: 567 irreducible k-points) on 4 vCPUs (AMD EPYC), summing to 67 s.", "BoltzTraP2, band interpolation and search for valleys (28 atoms, 20 bands, 131 irreducible k-points): 2 s on 4 vCPUs (Intel Xeon).", "Together these used 3.3 vCPU-hours."]}}